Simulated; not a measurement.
{"formula": "AgAlGeTe4", "space_group": "I-4", "property": "Raman spectrum", "method": {"name": "harmonic modes at Γ, from force constants by displacements in r²SCAN+rVV10, and Born charges and Raman tensors by perturbation theory in r²SCAN, with Placzek's formula for a powder's areas at 532 nm and 300 K, off resonance", "program": "The DFT code, with our own scripts for the modes, their symmetries and their areas", "known_error": "In our tests on 40 insulators, half of 110 measured Raman lines were met within 1.4%, and nine in ten within 7%; the line of largest area was the one that is measured strongest in 8 of 10 crystals (whose spectra we took from memory), and no efficiency was set against a measured one."}, "notes": ["Strongest means of largest area. Widths aren't calculated, and a narrow line may stand taller.", "Only a few kinds of bond are examined in naming a mode's motion, so it may also stretch others.", "Stability away from Γ wasn't calculated.", "The values leave out spin–orbit coupling.", "The remaining notes are on the crystal's structure and ground state.", "r²SCAN+rVV10 puts Cu's and Ag's filled d levels too high, so such a compound's gap is typically 0.6 to 1.1 eV too narrow, and can close.", "With spin–orbit coupling a gap in r²SCAN+rVV10 is usually too narrow, so it needn't be nearer the real one than the gap without."], "caution": "Some of these results are doubtful; see the notes after them.", "structure": {"cell": {"a": 6.124, "c": 11.541}, "sites": [["Ag", "2a", 0, 0, 0], ["Al", "2c", 0, 0.5, 0.25], ["Ge", "2b", 0, 0, 0.5], ["Te", "8g", 0.2221, 0.2534, 0.6381]], "relaxed_in": "r²SCAN+rVV10", "starting_structure": "a calculated one, made by putting other elements into a structure from the Materials Project or the Crystallography Open Database and relaxing it with the learned potential PET-OMat"}, "values": {"lines_allowed_by_symmetry": 13, "strongest_line_cm-1": 79, "strongest_line_percent_of_area": 26, "strongest_line_efficiency_1e-9_per_cm_per_sr": 21000, "total_efficiency_1e-9_per_cm_per_sr": 79000, "lines": [{"frequency_cm-1": 45, "symmetry": "E", "area_percent_of_strongest": null, "kinetic_energy_and_motion": "Te 62%, Ag 34%"}, {"frequency_cm-1": 63, "symmetry": "B", "area_percent_of_strongest": "<1", "kinetic_energy_and_motion": "Ag 48%, Te 37%"}, {"frequency_cm-1": 79, "symmetry": "E", "area_percent_of_strongest": 100, "kinetic_energy_and_motion": "Te 73%, Ge 18%"}, {"frequency_cm-1": 101, "symmetry": "B", "area_percent_of_strongest": 8, "kinetic_energy_and_motion": "Te 89%"}, {"frequency_cm-1": 101, "symmetry": "A", "area_percent_of_strongest": 49, "kinetic_energy_and_motion": "Te 100%"}, {"frequency_cm-1": 125, "symmetry": "E", "area_percent_of_strongest": 6, "kinetic_energy_and_motion": "Te 53%, Ag 46%"}, {"frequency_cm-1": 130, "symmetry": "A", "area_percent_of_strongest": 99, "kinetic_energy_and_motion": "Te 100%"}, {"frequency_cm-1": 134, "symmetry": "B", "area_percent_of_strongest": 17, "kinetic_energy_and_motion": "Te 62%, Ag 34%"}, {"frequency_cm-1": 144, "symmetry": "A", "area_percent_of_strongest": 89, "kinetic_energy_and_motion": "Te 100%"}, {"frequency_cm-1": 216, "symmetry": "E", "area_percent_of_strongest": 8, "kinetic_energy_and_motion": "Ge 70%, Te 30%; stretches Ge–Te"}, {"frequency_cm-1": 227, "symmetry": "B", "area_percent_of_strongest": 3, "kinetic_energy_and_motion": "Ge 60%, Te 31%; stretches Ge–Te"}, {"frequency_cm-1": 265, "symmetry": "B", "area_percent_of_strongest": "<1", "kinetic_energy_and_motion": "Al 78%; stretches Al–Te"}, {"frequency_cm-1": 315, "symmetry": "E", "area_percent_of_strongest": 6, "kinetic_energy_and_motion": "Al 88%; stretches Al–Te"}], "optical_modes_by_where_symmetry_allows_them": {"Raman": "3A", "Raman and infrared": "5B + 5E"}, "mean_electronic_permittivity": 10.2}, "ground_state": {"method": "r²SCAN+rVV10", "program": "dft", "energy_above_hull_meV_per_atom": 0, "magnetic_order": "none"}, "notes_on_the_results": {"notes": ["Its lines under 50 cm⁻¹ aren't counted among the strongest, in the shares or in the efficiencies. They lie close to the laser's own line, and their areas go nearly as the inverse square of an unsure frequency. As calculated, and in percent of the strongest line above 50 cm⁻¹, the area is 68 at 45 cm⁻¹.", "The line at 130 cm⁻¹ is 99% as strong as the strongest, so a small error could make them change places.", "With a least direct gap of only 1.32 eV in r²SCAN+rVV10, the Raman strengths are rough, and in our test a gap of 1.2 eV gave ZnO the wrong strongest line. They grow fast as a gap narrows, so any error in the gap shows in them, and a laser of 2.33 eV that is near the real gap, or above it, gives other strengths, by resonance.", "Polar modes are given at their transverse frequencies, with only the Raman area that is scattered within about 15 cm⁻¹ of those. Their longitudinal and oblique waves scatter at other frequencies, up to 324 cm⁻¹, and are left out of the lines, the total and the shares."]}, "run_times": {"this_property": ["r²SCAN+rVV10 finite-difference Γ-point phonons with their ground state (7 atoms, 5×5×5 k-mesh): 43 s on 16 vCPUs (AMD EPYC).", "r²SCAN DFPT permittivity and Born charges with their ground state (7 atoms, 5×5×5 k-mesh, further k-points of its own for the field's response): 94 s on 4 vCPUs (AMD EPYC 9R45).", "r²SCAN DFPT Raman tensors and χ⁽²⁾ with their ground state (7 atoms, 4×4×4 k-mesh, 9×9×9 k-mesh for the density and further k-points of its own for the field's response): 11 min on 16 vCPUs (Intel Xeon).", "Together these used 3.1 vCPU-hours."]}}